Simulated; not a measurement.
{"molecule": "Mo(PhEt)(CO)2", "what": "How dicarbonyl(ethylbenzene)molybdenum ionises, takes up an electron and breaks into ions, in the gas", "formula": "C10H10MoO2", "ligands": {"PhEt": "ethylbenzene", "CO": "carbonyl"}, "about": "Each species is calculated as one molecule in vacuum, in its lowest form found. Molecules are chosen to fill series, and some have never been made.", "series": ["The ions of Mo(CO)2L (L neutral), in the gas", "The ions of Mo(PhEt)(CO)ₙ, in the gas", "Ions by the loss of L from Mo(CO)2L (L neutral), in the gas", "Ions by the loss of PhEt from Mo(PhEt)(CO)ₙ, in the gas", "Ions by the loss of CO from Mo(CO)2L (L neutral), in the gas", "Ions by the loss of CO from Mo(PhEt)(CO)ₙ, in the gas"], "method": {"program": "PySCF 2.15.1, with density fitting. Our own code converges most of its orbitals, by direct minimisation, moves the atoms, and does some of its sums in a faster order.", "structures": "Relaxed in ωB97X-D3(BJ) and def2-TZVP (def2-SVP on C and H past 12 atoms), with core potentials beyond Kr, and with diffuse s and p functions for an anion. Differences of its forces gave the harmonic vibrations. Hirshfeld's charges and spins rest on spherical, spin-restricted Hartree–Fock atoms in their ground configurations, with fractional fillings.", "search": "A neutral's shapes, conformers and spins were searched with the learned potential OrbMol-v2, and then with DFT. Each ion was relaxed in its likely spins, first in def2-SVP, from the neutral's structure, from forms that the potential proposed and, with up to 8 atoms, from stretched and bent ones. It's the lowest form that any start reached, even if its bonds changed. Other isomers weren't searched for, and may lie lower.", "energies": "Differences of single points on those structures, with all electrons and scalar relativity (X2C), in x2c-TZVPPall with diffuse s, p and d functions (on H, x2c-TZVPall with a diffuse s). Each electronic state is the lowest found in ωB97X-D3(BJ), and the other methods start from it. Open shells are unrestricted, and so is a singlet where that was found to lower it. The main method is ωB97M-V, whose VV10 term is added after convergence, and B2GP-PLYP is a double hybrid. Each species has the spin that is lowest in ωB97M-V, unless all three other functionals put another lower. PBE0, and r²SCAN more so, tend to spread a hole or an extra electron too widely, which makes such ions too stable. An anion counts only if it holds its electron, in ωB97M-V and at its own structure, since the energy of one that doesn't depends on the basis.", "shared_terms": "Every method's value includes the same spin–orbit shift, from two-component X2C with Boettger's screening, in a split-valence basis, with 30% exact and 70% non-collinear Slater exchange, whose spin part is scaled where a transition metal's spin would otherwise change. In tests that scaling itself lowered a state by up to 0.14 eV (2% of an ionisation energy), and which states had it isn't recorded. The shift can also miss much of a degenerate level's lowering, which matters most in small radicals of heavy metals. Adiabatic values and thresholds are for 0 K, with the same unscaled zero-point energies. Vertical ones have none. An affinity is positive where the anion lies below the neutral.", "neutrals_whose_search_was_refined_in_PBE0-D3(BJ)_in_dft": ["Mo(PhEt)(CO)2", "Mo(CO)2", "PhEt", "CO"]}, "checks_against_measurements": ["On 24 measured vertical ionisation energies of transition metals' compounds (d⁰ and d¹⁰ halides and oxides, metallocenes and two carbonyls), ωB97M-V is off by a mean of 0.22 eV (2.3%), which passes the limit of 5% that was set beforehand, as do its trends. It had no case like this one, so this counts as unchecked.", "On 23 measured adiabatic ionisation energies of transition metals' compounds (small oxides, carbonyls, Cp compounds and three monofluorides), ωB97M-V is off by a mean of 0.22 eV (2.9%), which passes the limit of 5% that was set beforehand, as do its trends. It had no case like this one, so this counts as unchecked.", "On 36 measured adiabatic electron affinities of transition metals' compounds (mostly oxides and carbonyls, with only two halides), ωB97M-V is off by a mean of 0.20 eV (9.8%), which passes the limit of 12% that was set beforehand, as do its trends. It had no case like this one, so this counts as unchecked.", "On 14 measured vertical detachment energies (two thirds of them of metal halides' closed-shell anions), ωB97M-V is off by a mean of 0.13 eV (2.7%), but that is too few to judge. It gave no value for 1 more. Its mean signed error is -2.0%, and its largest is 0.22 eV. Its differences between related molecules are 17% off, and 5 of the 5 that are clearly not zero have the right sign. The other methods' mean errors are PBE0-D3(BJ) 11.1% on 14, r²SCAN-D4 15.0% on 14, B2GP-PLYP-D3(BJ) 5.4% on 14, CCSD(T) 1.2% on 14.", "On 16 measured thresholds of dissociative ionisation (of halomethanes, three hydrides and three carbonyls), ωB97M-V is off by a mean of 0.25 eV (2.1%), which passes the limit of 3% that was set beforehand, as do its trends. It had no case like this one, so this counts as unchecked.", "Vertical affinities and the other thresholds have no check of their own."], "check_of_the_search": "120 of these molecules, of up to 25 atoms, were drawn at random and calculated again from other starts, with twice the search. Of 63 main-group ones, 59 kept their ionisation energies and adiabatic affinity within 0.05 eV (about 0.5% of an ionisation energy), and in 1 a value changed by over 0.2 eV or only one search found the ion. Of 57 with a transition metal, 54 kept their ionisation energies and adiabatic affinity within 0.05 eV (about 0.5% of an ionisation energy), and in none a value changed by over 0.2 eV or only one search found the ion.", "check_in_a_second_code": "Psi4 1.11 repeated ωB97M-V's single points for 56 small molecules drawn at random, from its own first guess and with no search for the electronic state. Of 99 adiabatic ionisation energies and affinities, 88 agree within 0.02 eV (about 0.2% of an ionisation energy, or 1% of an affinity), and 9 differ by over 0.1 eV. In 8 of those Psi4's total energies are the higher, as they would be if it stopped in a higher state. The median difference is 0.3 meV. ", "doubts": ["Some of these results are doubtful; see the notes after them."], "ionisation": {"vertical_ionisation_energy": {"eV": {"ωB97M-V": 6.78, "PBE0-D3(BJ)": 6.91, "r²SCAN-D4": 6.98, "B2GP-PLYP-D3(BJ)": 7.12}, "agreement": "They agree on its sign, and span 0.34 eV (5% of ωB97M-V's).", "of_which_eV": {"spin–orbit": 0.0}}, "adiabatic_ionisation_energy": {"eV": {"ωB97M-V": 6.48, "PBE0-D3(BJ)": 6.7, "r²SCAN-D4": 6.78, "B2GP-PLYP-D3(BJ)": 6.93}, "agreement": "They agree on its sign, and span 0.45 eV (7% of ωB97M-V's).", "of_which_eV": {"zero-point": 0.01, "spin–orbit": 0.0}}, "the_ion's_relaxation_from_the_neutral's_structure_in_ωB97M-V_eV": -0.32, "the_orbital_that_is_emptied_in_ωB97M-V": {"percent_on": {"Mo 4d": 74, "C 2p": 13, "O 2p": 10}, "rms_radius_Å": 1.7, "without_that_electron_it_is_a": "doublet"}}, "attachment": {"vertical_electron_affinity": {"eV": {"ωB97M-V": 0.8, "PBE0-D3(BJ)": 0.96, "r²SCAN-D4": 1.07, "B2GP-PLYP-D3(BJ)": 1.05}, "agreement": "They agree on its sign, and span 0.27 eV (34% of ωB97M-V's).", "of_which_eV": {"spin–orbit": 0.0}}, "adiabatic_electron_affinity": {"eV": {"ωB97M-V": 1.02, "PBE0-D3(BJ)": 1.21, "r²SCAN-D4": 1.35, "B2GP-PLYP-D3(BJ)": 1.31}, "agreement": "They agree on its sign, and span 0.33 eV (32% of ωB97M-V's).", "of_which_eV": {"zero-point": 0.08, "spin–orbit": 0.0}}, "anion's_vertical_detachment_energy": {"eV": {"ωB97M-V": 1.25, "PBE0-D3(BJ)": 1.4, "r²SCAN-D4": 1.48, "B2GP-PLYP-D3(BJ)": 1.47}, "agreement": "They agree on its sign, and span 0.23 eV (18% of ωB97M-V's).", "of_which_eV": {"spin–orbit": 0.0}}, "the_ion's_relaxation_from_the_neutral's_structure_in_ωB97M-V_eV": -0.14, "the_extra_electron's_orbital_in_the_relaxed_anion_in_ωB97M-V": {"percent_on": {"Mo 4d": 38, "C 2p": 35, "Mo 5s": 13, "O 2p": 9, "beyond the free atoms' filled and partly filled shells": 4}, "rms_radius_Å": 2.1, "without_that_electron_it_is_a": "singlet"}}, "breaking": {"a_threshold_is": "The least energy that an electron has to bring, for two parts at rest in their lowest forms. An ion can appear later than that, since no barrier or rate of breaking is calculated, and attachment happens only at the molecule's resonances, which aren't calculated either. A negative threshold means that the step gives out energy. To break a bond into neutrals or an ion pair, an electron usually has to excite the molecule first, which can take several eV more than the energy given. Only the breaks that are listed were calculated, and another, such as one within a ligand or the loss of H2 or HX, may need less.", "breaks": [{"parts": [{"species": "Mo(CO)2", "name": "dicarbonylmolybdenum", "spins": {"Mo(CO)2": "triplet", "Mo(CO)2⁺": "sextet", "Mo(CO)2⁻": "doublet"}, "in_ωB97M-V_eV": {"adiabatic ionisation energy": 6.62, "adiabatic electron affinity": 1.09}}, {"species": "PhEt", "name": "ethylbenzene", "spins": {"PhEt": "singlet", "PhEt⁺": "doublet"}, "in_ωB97M-V_eV": {"adiabatic ionisation energy": 8.57}, "notes": ["No form of PhEt⁻ was found that holds its electron and lies less than 1 eV above PhEt, in ωB97X-D3(BJ) and without zero-point energy."]}], "thresholds": [{"bond dissociation energy at 0 K": "Mo(PhEt)(CO)2 → Mo(CO)2 + PhEt", "eV": {"ωB97M-V": 3.08, "PBE0-D3(BJ)": 3.0, "r²SCAN-D4": 2.93, "B2GP-PLYP-D3(BJ)": 3.43}, "agreement": "They agree on its sign, and span 0.50 eV (16% of ωB97M-V's).", "of_which_eV": {"zero-point": -0.06, "spin–orbit": 0.0}}, {"dissociative ionisation": "e⁻ + Mo(PhEt)(CO)2 → Mo(CO)2⁺ + PhEt + 2 e⁻", "eV": {"ωB97M-V": 9.7, "PBE0-D3(BJ)": 10.07, "r²SCAN-D4": 10.26, "B2GP-PLYP-D3(BJ)": 10.55}, "agreement": "They agree on its sign, and span 0.85 eV (9% of ωB97M-V's).", "of_which_eV": {"zero-point": -0.1, "spin–orbit": 0.0}, "dissociation_energy_of_Mo(PhEt)(CO)2⁺_into_these_in_ωB97M-V_eV": 3.23}, {"dissociative ionisation": "e⁻ + Mo(PhEt)(CO)2 → Mo(CO)2 + PhEt⁺ + 2 e⁻", "eV": {"ωB97M-V": 11.65, "PBE0-D3(BJ)": 11.5, "r²SCAN-D4": 11.37, "B2GP-PLYP-D3(BJ)": 12.09}, "agreement": "They agree on its sign, and span 0.72 eV (6% of ωB97M-V's).", "of_which_eV": {"zero-point": -0.12, "spin–orbit": 0.0}, "dissociation_energy_of_Mo(PhEt)(CO)2⁺_into_these_in_ωB97M-V_eV": 5.17}, {"dissociative attachment": "e⁻ + Mo(PhEt)(CO)2 → Mo(CO)2⁻ + PhEt", "eV": {"ωB97M-V": 1.99, "PBE0-D3(BJ)": 1.73, "r²SCAN-D4": 1.55, "B2GP-PLYP-D3(BJ)": 2.08}, "agreement": "They agree on its sign, and span 0.53 eV (27% of ωB97M-V's).", "of_which_eV": {"zero-point": -0.07, "spin–orbit": 0.0}, "dissociation_energy_of_Mo(PhEt)(CO)2⁻_into_these_in_ωB97M-V_eV": 3.01}, {"ion pair": "e⁻ + Mo(PhEt)(CO)2 → Mo(CO)2⁻ + PhEt⁺ + e⁻", "eV": {"ωB97M-V": 10.56, "PBE0-D3(BJ)": 10.23, "r²SCAN-D4": 9.99, "B2GP-PLYP-D3(BJ)": 10.75}, "agreement": "They agree on its sign, and span 0.76 eV (7% of ωB97M-V's).", "of_which_eV": {"zero-point": -0.13, "spin–orbit": 0.0}}]}, {"parts": [{"species": "Mo(PhEt)(CO)", "name": "carbonyl(ethylbenzene)molybdenum", "spins": {"Mo(PhEt)(CO)": "singlet", "Mo(PhEt)(CO)⁺": "doublet", "Mo(PhEt)(CO)⁻": "doublet"}, "in_ωB97M-V_eV": {"adiabatic ionisation energy": 6.13, "adiabatic electron affinity": 0.61}}, {"species": "CO", "name": "carbon monoxide", "spins": {"CO": "singlet", "CO⁺": "doublet"}, "in_ωB97M-V_eV": {"adiabatic ionisation energy": 14.21}, "notes": ["No form of CO⁻ was found that holds its electron and lies less than 1 eV above CO, in ωB97X-D3(BJ) and without zero-point energy."]}], "thresholds": [{"bond dissociation energy at 0 K": "Mo(PhEt)(CO)2 → Mo(PhEt)(CO) + CO", "eV": {"ωB97M-V": 1.88, "PBE0-D3(BJ)": 2.24, "r²SCAN-D4": 2.38, "B2GP-PLYP-D3(BJ)": 2.19}, "agreement": "They agree on its sign, and span 0.50 eV (27% of ωB97M-V's).", "of_which_eV": {"zero-point": -0.11, "spin–orbit": 0.0}}, {"dissociative ionisation": "e⁻ + Mo(PhEt)(CO)2 → Mo(PhEt)(CO)⁺ + CO + 2 e⁻", "eV": {"ωB97M-V": 8.0, "PBE0-D3(BJ)": 8.45, "r²SCAN-D4": 8.64, "B2GP-PLYP-D3(BJ)": 8.62}, "agreement": "They agree on its sign, and span 0.64 eV (8% of ωB97M-V's).", "of_which_eV": {"zero-point": -0.1, "spin–orbit": 0.0}, "dissociation_energy_of_Mo(PhEt)(CO)2⁺_into_these_in_ωB97M-V_eV": 1.53}, {"dissociative ionisation": "e⁻ + Mo(PhEt)(CO)2 → Mo(PhEt)(CO) + CO⁺ + 2 e⁻", "eV": {"ωB97M-V": 16.09, "PBE0-D3(BJ)": 16.21, "r²SCAN-D4": 16.22, "B2GP-PLYP-D3(BJ)": 16.22}, "agreement": "They agree on its sign, and span 0.13 eV (1% of ωB97M-V's).", "of_which_eV": {"zero-point": -0.1, "spin–orbit": 0.0}, "dissociation_energy_of_Mo(PhEt)(CO)2⁺_into_these_in_ωB97M-V_eV": 9.61}, {"dissociative attachment": "e⁻ + Mo(PhEt)(CO)2 → Mo(PhEt)(CO)⁻ + CO", "eV": {"ωB97M-V": 1.27, "PBE0-D3(BJ)": 1.47, "r²SCAN-D4": 1.51, "B2GP-PLYP-D3(BJ)": 1.35}, "agreement": "They agree on its sign, and span 0.24 eV (19% of ωB97M-V's).", "of_which_eV": {"zero-point": -0.21, "spin–orbit": -0.01}, "dissociation_energy_of_Mo(PhEt)(CO)2⁻_into_these_in_ωB97M-V_eV": 2.29}, {"ion pair": "e⁻ + Mo(PhEt)(CO)2 → Mo(PhEt)(CO)⁻ + CO⁺ + e⁻", "eV": {"ωB97M-V": 15.48, "PBE0-D3(BJ)": 15.44, "r²SCAN-D4": 15.34, "B2GP-PLYP-D3(BJ)": 15.38}, "agreement": "They agree on its sign, and span 0.14 eV (1% of ωB97M-V's).", "of_which_eV": {"zero-point": -0.2, "spin–orbit": -0.01}}]}], "notes": ["In ωB97M-V the lowest dissociative ionisation here is e⁻ + Mo(PhEt)(CO)2 → Mo(PhEt)(CO)⁺ + CO + 2 e⁻, at 8.00 eV. It's the lowest in the other methods too.", "In ωB97M-V the lowest dissociative attachment here is e⁻ + Mo(PhEt)(CO)2 → Mo(PhEt)(CO)⁻ + CO, at 1.27 eV. It's the lowest in the other methods too."]}, "structures": [{"species": "Mo(PhEt)(CO)2", "spin": "singlet", "spins_relaxed": ["singlet", "triplet"], "electronic_energies_of_other_low_spins_over_this_one_eV": {"triplet": {"ωB97M-V": 0.38, "PBE0-D3(BJ)": 0.37, "r²SCAN-D4": 0.35, "B2GP-PLYP-D3(BJ)": 0.59}}, "in_ωB97X-D3(BJ)": {"parts": [{"part": "Mo", "count": 1, "Hirshfeld_charge_e": 0.32}, {"part": "PhEt", "count": 1, "distances_Å": {"Mo–C": [2.199, 2.216, 2.295, 2.297, 2.298, 2.306]}, "Hirshfeld_charge_e": -0.01}, {"part": "CO", "count": 2, "distances_Å": {"Mo–C": 1.986}, "Hirshfeld_charge_e": -0.16}], "angles_degrees": {"C–Mo–C": [89], "C–Mo–PhEt": [124, 125]}, "zero_point_energy_eV": 4.805, "atoms_Å": "Mo 0.000 0.000 0.000; C 0.533 -3.918 2.666; C 1.059 -2.815 1.742; C 0.004 -1.773 1.461; C -0.932 -1.971 0.395; C -1.950 -1.006 0.138; C -2.079 0.143 0.987; C -1.111 0.377 1.976; C -0.064 -0.583 2.219; H 0.215 -3.502 3.636; H 1.309 -4.675 2.857; H -0.336 -4.427 2.220; H 1.938 -2.327 2.193; H 1.398 -3.252 0.788; H -0.866 -2.867 -0.224; H -2.662 -1.173 -0.671; H -2.866 0.877 0.804; H -1.150 1.293 2.569; H 0.674 -0.398 3.002; C -0.632 0.760 -1.723; O -1.087 1.134 -2.714; C 1.469 -0.894 -0.986; O 2.275 -1.521 -1.524"}}, {"species": "Mo(PhEt)(CO)2⁺", "spin": "doublet", "⟨S²⟩_in_ωB97M-V": 0.76, "spins_relaxed": ["doublet", "quartet"], "electronic_energies_of_other_low_spins_over_this_one_eV": {"quartet": {"ωB97M-V": 0.32, "PBE0-D3(BJ)": 0.32, "r²SCAN-D4": 0.33, "B2GP-PLYP-D3(BJ)": 0.48}}, "starts_relaxed": {"by the learned potential": 56, "by DFT": 6}, "in_ωB97X-D3(BJ)": {"parts": [{"part": "Mo", "count": 1, "Hirshfeld_charge_e": 0.47, "Hirshfeld_spin": 0.72}, {"part": "PhEt", "count": 1, "distances_Å": {"Mo–C": [2.245, 2.3, 2.308, 2.339, 2.344, 2.373]}, "Hirshfeld_charge_e": 0.48, "Hirshfeld_spin": 0.16}, {"part": "CO", "count": 2, "distances_Å": {"Mo–C": 2.034}, "Hirshfeld_charge_e": 0.03, "Hirshfeld_spin": 0.06}], "angles_degrees": {"C–Mo–C": [83], "C–Mo–PhEt": [124]}, "zero_point_energy_eV": 4.818, "atoms_Å": "Mo 0.000 0.000 0.000; C 3.772 1.395 -2.630; C 3.133 0.632 -1.463; C 1.650 0.895 -1.404; C 0.742 0.060 -2.118; C -0.648 0.397 -2.179; C -1.150 1.487 -1.449; C -0.275 2.205 -0.592; C 1.126 1.953 -0.625; H 3.337 1.090 -3.594; H 4.852 1.193 -2.667; H 3.633 2.482 -2.521; H 3.304 -0.449 -1.578; H 3.595 0.935 -0.511; H 1.125 -0.780 -2.700; H -1.325 -0.213 -2.781; H -2.216 1.723 -1.473; H -0.666 3.012 0.033; H 1.802 2.560 -0.019; C -0.868 -1.832 -0.167; O -1.334 -2.854 -0.333; C 1.500 -1.074 0.842; O 2.381 -1.665 1.249"}}, {"species": "Mo(PhEt)(CO)2⁻", "spin": "doublet", "⟨S²⟩_in_ωB97M-V": 0.76, "spins_relaxed": ["doublet", "quartet"], "starts_relaxed": {"by the learned potential": 30, "by DFT": 4}, "in_ωB97X-D3(BJ)": {"parts": [{"part": "Mo", "count": 1, "Hirshfeld_charge_e": 0.19, "Hirshfeld_spin": 0.5}, {"part": "PhEt", "count": 1, "distances_Å": {"Mo–C": [2.208, 2.212, 2.284, 2.284, 2.292, 2.301]}, "Hirshfeld_charge_e": -0.54, "Hirshfeld_spin": 0.14}, {"part": "CO", "count": 2, "distances_Å": {"Mo–C": 1.963}, "Hirshfeld_charge_e": -0.33, "Hirshfeld_spin": 0.18}], "angles_degrees": {"C–Mo–C": [85], "C–Mo–PhEt": [132, 133]}, "zero_point_energy_eV": 4.721, "atoms_Å": "Mo 0.000 0.000 0.000; C 3.539 -0.041 1.590; C 3.099 1.141 0.727; C 1.603 1.365 0.664; C 0.737 1.092 1.776; C -0.659 1.406 1.685; C -1.229 1.885 0.479; C -0.372 2.161 -0.640; C 1.030 1.975 -0.506; H 3.007 -0.952 1.276; H 4.625 -0.210 1.498; H 3.320 0.128 2.657; H 3.454 0.979 -0.305; H 3.594 2.066 1.085; H 1.138 0.683 2.704; H -1.318 1.132 2.514; H -2.307 2.045 0.404; H -0.787 2.555 -1.570; H 1.672 2.142 -1.376; C 1.197 -1.162 -1.035; O 1.969 -1.858 -1.582; C -0.566 -1.672 0.874; O -0.837 -2.676 1.416"}}], "notes_on_the_results": {"doubts": ["ωB97M-V lies 0.44 eV outside the other functionals' range for e⁻ + Mo(PhEt)(CO)2 → Mo(PhEt)(CO)⁺ + CO + 2 e⁻ (and over 0.3 eV for 2 more thresholds), so the main value is unsure. In smaller compounds of transition metals where it did so, CCSD(T) usually lay towards the others.", "The singlet of Mo(CO)2 lies too close to its triplet to be sure of its spin."]}, "run_times": ["ωB97X-D3(BJ) relaxations of a neutral species, with its vibrations, and its single points in four functionals and with spin–orbit coupling, and its ions at that structure, its Hartree–Fock orbitals and its dipole in small fields, in PySCF, 2 runs (21 to 23 atoms): 2,776 to 2,789 s each on 16 vCPUs (AMD EPYC).", "search over the ions' shapes, conformers and spins, with the learned potential OrbMol-v2, 4 runs (5 to 23 atoms): 36 to 364 s each on 4 vCPUs (AMD EPYC).", "ωB97X-D3(BJ) relaxations of a cation, with its vibrations, and its single points in four functionals and with spin–orbit coupling, in PySCF, 2 runs (21 to 23 atoms): 2,483 to 3,462 s each on 16 vCPUs (AMD EPYC).", "ωB97X-D3(BJ) relaxations of an anion, with its vibrations, and its single points in four functionals and with spin–orbit coupling, in PySCF, 2 runs (21 to 23 atoms): 2,626 to 3,004 s each on 16 vCPUs (AMD EPYC).", "ωB97X-D3(BJ) relaxations of a neutral species, with its vibrations, and its single points in four functionals and with spin–orbit coupling, and its ions at that structure, its Hartree–Fock orbitals and its dipole in small fields, in PySCF, 2 runs (2 to 5 atoms): 21 to 993 s each on 4 vCPUs (AMD EPYC).", "ωB97X-D3(BJ) relaxations of a cation, with its vibrations, and its single points in four functionals and with spin–orbit coupling, in PySCF, 2 runs (2 to 5 atoms): 26 to 867 s each on 4 vCPUs (AMD EPYC, Intel Xeon).", "ωB97X-D3(BJ) relaxations of an anion, with its vibrations, and its single points in four functionals and with spin–orbit coupling, in PySCF (5 atoms): 1,333 s on 4 vCPUs (AMD EPYC).", "ωB97X-D3(BJ) relaxations of a neutral species, with its vibrations, and its single points in four functionals and with spin–orbit coupling, and its ions at that structure, its Hartree–Fock orbitals and its dipole in small fields, in PySCF (18 atoms): 505 s on 8 vCPUs (AMD EPYC).", "ωB97X-D3(BJ) relaxations of a cation, with its vibrations, and its single points in four functionals and with spin–orbit coupling, in PySCF (18 atoms): 676 s on 8 vCPUs (AMD EPYC).", "ωB97X-D3(BJ) relaxations of an anion, in PySCF (18 atoms): 108 s on 8 vCPUs (AMD EPYC).", "search over shapes, conformers and spins, with the learned potential OrbMol-v2 (21 atoms): 158 s on 4 vCPUs (AMD EPYC).", "ωB97X-D3(BJ) relaxations of an anion, in PySCF (2 atoms): 14 s on 4 vCPUs (AMD EPYC)."]}